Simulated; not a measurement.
{"formula": "C4H10BrNO", "space_group": "P2_1/c", "property": "effective masses", "method": {"name": "r²SCAN+rVV10 without spin–orbit coupling or phonons, as the bare bands' conductivity masses, averaged over each edge's carriers at 300 K", "program": "The DFT code and BoltzTraP2 26.3.1"}, "notes": ["A carrier's mass is the harmonic mean over directions.", "The distance to the next band is the least at one k-point, among the states within 0.1 eV of the edge.", "A density-of-states mass gives the effective density of states at 300 K, and can lie under the conductivity mass where a band isn't parabolic.", "Coordinates of k are in the reciprocal axes of the conventional cell.", "The remaining notes are on the crystal's structure and ground state.", "In a crystal of molecules, the gap in r²SCAN+rVV10 was typically 35 to 45% narrower than by G₀W₀ in our tests."], "caution": "Some of these results are doubtful; see the notes after them.", "values": {"electron_mass_mₑ": 1.1, "electron_masses_by_direction_mₑ": {"at 5° from c": 0.67, "along b": 0.98, "at 5° from the normal to the bc plane": 7.5}, "electron_density_of_states_mass_mₑ": 1.8, "effective_density_of_conduction_states_at_300_K_per_cm3": 6e+19, "conduction_bottom_at": "Γ", "distance_to_the_next_conduction_band_eV": 0.21, "hole_mass_mₑ": 17, "hole_masses_by_direction_mₑ": {"at 2° from a": 7.4, "at 2° from the normal to the ab plane": 44, "along b": 48}, "hole_density_of_states_mass_mₑ": 14, "effective_density_of_valence_states_at_300_K_per_cm3": 1.3e+21, "valence_top_at": "near k = (0.04, 0, −0.28)", "distance_to_the_next_valence_band_eV": 0.0}, "structure": {"cell": {"a": 6.037, "b": 10.209, "c": 10.052, "beta": 100.67}, "sites": [["C", "4e", 0.1763, 0.2132, 0.2322], ["C", "4e", 0.1781, 0.527, 0.7079], ["C", "4e", 0.3109, 0.22, 0.1197], ["C", "4e", 0.3121, 0.5073, 0.5966], ["H", "4e", -0.0037, 0.2193, 0.1909], ["H", "4e", -0.0018, 0.531, 0.6663], ["H", "4e", 0.1068, 0.0766, 0.3717], ["H", "4e", 0.2241, 0.2096, 0.8069], ["H", "4e", 0.2289, 0.616, 0.7651], ["H", "4e", 0.269, 0.1893, 0.5637], ["H", "4e", 0.2732, 0.5864, 0.5231], ["H", "4e", 0.3815, 0.083, 0.3579], ["H", "4e", 0.4925, 0.2188, 0.1609], ["H", "4e", 0.4937, 0.5098, 0.6384], ["O", "4e", 0.2553, 0.1136, 0.0281], ["N", "4e", 0.2163, 0.0852, 0.304], ["Br", "4e", 0.2474, 0.6243, 0.0693]], "relaxed_in": "r²SCAN+rVV10", "starting_structure": "a measured one from the Crystallography Open Database"}, "ground_state": {"method": "r²SCAN+rVV10", "program": "dft", "energy_above_hull_meV_per_atom": 153, "magnetic_order": "none"}, "notes_on_the_results": {"notes": ["The valence band comes within 0.02 eV of its top at Γ too."], "on_the_method": {"known_error": "We have no test on crystals of molecules or on bands as narrow as its holes', whose masses depend strongly on the functional, and whose real carriers often hop as small polarons."}}, "run_times": {"this_property": ["r²SCAN+rVV10 single point with band energies, 7 runs (68 atoms, 20 k-points): from 7 s (bands at 1 k-point) to 85 s (bands at 320 k-points) on 16 vCPUs, summing to 4.3 min.", "BoltzTraP2, band interpolation and Boltzmann transport (68 atoms, 11 bands, 535 irreducible k-points): 19 s on 4 vCPUs (Intel Xeon).", "Together these used 70 vCPU-minutes."]}}